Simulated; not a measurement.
{"formula": "Sb2(HPO3)3", "space_group": "P-1", "property": "elastic stiffness", "method": {"name": "r²SCAN, from the stresses under strains of about 1% with the atoms relaxed, at 0 K", "program": "dft", "known_error": "In our tests of r²SCAN on semiconductors and insulators without moments, the bulk modulus was typically 6% from the measured one (167 crystals), and the shear modulus 4%, mostly too high (57)."}, "notes": ["The constants are the independent ones, in Voigt's notation, with x along a and y in the plane of a and b.", "The first three moduli are a polycrystal's, as Hill's means of Reuss's and Voigt's bounds, and they give the sound speeds and the Debye temperature. The hydrostatic bulk modulus is a single crystal's, in the limit of zero pressure. The minimum conductivity is Cahill's estimate of what vibrations alone would carry in the same solid fully disordered, at high temperature, and isn't the crystal's.", "An elastically stable crystal can still have unstable vibrations.", "The values leave out spin–orbit coupling.", "The remaining notes are on the crystal's structure and ground state.", "The gap in r²SCAN is typically 20 to 30% too narrow, by our tests."], "caution": "Some of these results are doubtful; see the notes after them.", "values": {"bulk_modulus_GPa": 19.2, "shear_modulus_GPa": 12.6, "young_modulus_GPa": 31.1, "poisson_ratio": 0.23, "elastically_stable": true, "elastic_constants_GPa": {"C11": 25.7, "C12": 6.9, "C13": 11.5, "C22": 63.6, "C23": 20.7, "C33": 44.5, "C44": 13.6, "C55": 11.4, "C66": 16.5, "C14": -4.2, "C15": 6.2, "C16": -1.6, "C24": 10.6, "C25": 3.6, "C26": -3.3, "C34": 2.0, "C35": 11.4, "C36": -3.5, "C45": -2.1, "C46": 2.8, "C56": -0.8}, "density_g_per_cm3": 3.31, "hydrostatic_bulk_modulus_GPa": 14.8, "bulk_modulus_bounds_GPa": [14.8, 23.6], "shear_modulus_bounds_GPa": [10.7, 14.6], "universal_anisotropy_index": 2.4, "bulk_over_shear_modulus": 1.52, "young_moduli_along_x_y_z_GPa": [19.9, 44.9, 27.1], "linear_compressibilities_along_x_y_z_per_TPa": [37.2, 9.04, 21.3], "longitudinal_sound_speed_km_per_s": 3.3, "transverse_sound_speed_km_per_s": 1.95, "mean_sound_speed_km_per_s": 2.17, "debye_temperature_K": 266, "minimum_lattice_thermal_conductivity_W_per_m_K": 0.68}, "measured": ["Measured: density 3.33 g/cm³ (triclinic, single crystal)."], "structure": {"cell": {"a": 7.391, "b": 8.386, "c": 9.212, "alpha": 66.65, "beta": 80.17, "gamma": 67.88}, "sites": [["Sb", "2i", 0.002, 0.4983, 0.2289], ["Sb", "2i", 0.319, 0.845, 0.9145], ["H", "2i", 0.1642, 0.0146, 0.2726], ["H", "2i", 0.4278, 0.1618, 0.5131], ["H", "2i", 0.494, 0.488, 0.3883], ["P", "2i", 0.2312, 0.2203, 0.5591], ["P", "2i", 0.2436, 0.1158, 0.1347], ["P", "2i", 0.4428, 0.5037, 0.7655], ["O", "2i", 0.1131, 0.2652, 0.4151], ["O", "2i", 0.1308, 0.3223, 0.0935], ["O", "2i", 0.1881, 0.0609, 0.6946], ["O", "2i", 0.1934, 0.393, 0.5945], ["O", "2i", 0.2186, 0.0664, -0.0015], ["O", "2i", 0.2163, 0.5902, 0.7634], ["O", "2i", 0.457, 0.061, 0.1762], ["O", "2i", 0.4775, 0.3772, 0.1935], ["O", "2i", 0.4901, 0.7, 0.1289]], "relaxed_in": "r²SCAN", "starting_structure": "a measured one from the Crystallography Open Database"}, "ground_state": {"method": "r²SCAN", "program": "dft", "energy_above_hull_meV_per_atom": 48, "magnetic_order": "none"}, "notes_on_the_results": {"notes": ["The crystal is so anisotropic that its polycrystal's moduli are only a rough guide."]}, "run_times": {"this_property": ["r²SCAN relaxation in a fixed cell for the elastic constants, 13 runs (34 atoms, 48 k-points): from 23 s (4 steps) to 71 s (9 steps) on 16 vCPUs (AMD EPYC), summing to 12 min."]}}